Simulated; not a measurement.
{"formula": "Sr2ScGaO5", "space_group": "Ima2", "property": "lattice thermal conductivity", "of": {"temperature_K": 600}, "method": {"name": "the phonons' Boltzmann equation with three-phonon, four-phonon and isotope scattering, and wave-like tunnelling between branches, on forces from r²SCAN", "program": "The DFT code, phono3py 4.13 and FourPhonon 1.3, with our own scripts for the force constants", "known_error": "In our test of r²SCAN near 300 K on 7 crystals with such strongly damped phonons, it was typically a factor of 1.4 from the measured value, and mostly too low."}, "notes": ["The crystal is taken as perfectly ordered, and any mixing of its elements on one kind of site, as in a solid solution, would usually lower the conductivity, and greatly if their masses differ widely.", "The conductivity is a mean over directions, for the perfect lattice as it is at 0 K, whether or not that survives to this temperature.", "The force constants were fitted to the forces in 78 randomly displaced supercells, with Born charges found by perturbation theory with r²SCAN.", "The strongest bonds set the cubic forces' share, which says little of a loosely held atom.", "The carriers' medians are weighted by the heat that each mode carries, and that of the free path needn't be the product of the other two. These medians follow whichever modes still carry the heat, so more scattering can raise them.", "Branches are counted from the lowest at each wavevector.", "The phonons' mesh has 378 wavevectors, and a listed mode's share of the heat is that of all its equivalent wavevectors together. The modes nearest Γ also stand for the longer waves that the mesh misses, so their shares, and those of the lowest frequencies, depend on the mesh. The four-phonon rates are sampled at random, so the lifetime and share of a mode that is scattered mostly that way can be far off.", "Tunnelling between branches is in the conductivity, and is left out of the shares of the heat and of the medians.", "The grains' walls are taken to scatter every phonon. The values by axis within one grain have the bulk crystal's tunnelling.", "Wavevectors q are in the reciprocal axes of the conventional cell. After ≡ comes the shortest equivalent one.", "The remaining notes are on the crystal's structure and ground state.", "The gap in r²SCAN is typically 20 to 30% too narrow, by our tests."], "caution": "Some of these results are doubtful; see the notes after them.", "values": {"conductivity_W_per_m_K": 1.9, "conductivity_by_axis_W_per_m_K": {"a": 1.9, "b": 1.9, "c": 1.9}, "isotopically_pure_conductivity_W_per_m_K": 1.9, "conductivity_in_100_nm_grains_W_per_m_K": 1.7, "conductivity_by_axis_within_one_100_nm_grain_W_per_m_K": {"a": 1.7, "b": 1.7, "c": 1.7}, "frequency_below_which_heat_is_carried_in_100_nm_grains_cm-1": {"50%": 66, "90%": 386}, "percent_of_heat_by_the_lowest_three_branches_in_100_nm_grains": 59, "lattice_thermal_diffusivity_mm2_per_s": 0.69, "isochoric_heat_capacity_MJ_per_m3_K": 2.75, "heat_carriers": {"median_free_path_nm": 12, "median_speed_km_per_s": 3.0, "median_lifetime_ps": 3.1, "percent_of_heat_capacity_that_carries_half_the_heat": 0.46}, "frequency_below_which_heat_is_carried_cm-1": {"50%": 58, "90%": 370}, "percent_of_heat_by_frequency_cm-1": {"0 to 50": 39, "50 to 100": 28, "100 to 150": 7, "150 to 200": 4, "200 to 250": 3, "250 to 300": 4, "300 to 350": 4, "350 to 400": 5, "400 to 450": 2, "450 to 500": 2, "over 500": 4}, "percent_of_heat_by_branch": {"1": 20, "2": 28, "3": 18, "4": 1, "5": 1, "6": 1, "7 to 54": 32}, "modes_that_carry_the_most_heat": [{"branch": 3, "at": "q = (0, 0, 1/9)", "equivalent_wavevectors": 2, "frequency_cm-1": 43, "speed_km_per_s": 6.3, "lifetime_ps": 7.5, "percent_of_heat": 3.4}, {"branch": 3, "at": "q = (0, 1/7, 0)", "equivalent_wavevectors": 2, "frequency_cm-1": 52, "speed_km_per_s": 5.8, "lifetime_ps": 6.5, "percent_of_heat": 3.4}, {"branch": 2, "at": "q = (1/3, 0, 0)", "equivalent_wavevectors": 2, "frequency_cm-1": 27, "speed_km_per_s": 3.5, "lifetime_ps": 20, "percent_of_heat": 3.4}, {"branch": 1, "at": "q = (0, 1/7, 0)", "equivalent_wavevectors": 2, "frequency_cm-1": 29, "speed_km_per_s": 3.5, "lifetime_ps": 16, "percent_of_heat": 3.0}, {"branch": 2, "at": "q = (1/3, 1/7, 1/9)", "equivalent_wavevectors": 8, "frequency_cm-1": 45, "speed_km_per_s": 3.3, "lifetime_ps": 6.1, "percent_of_heat": 2.9}, {"branch": 2, "at": "q = (1/3, 0, 1/9)", "equivalent_wavevectors": 4, "frequency_cm-1": 36, "speed_km_per_s": 3.5, "lifetime_ps": 10, "percent_of_heat": 2.8}, {"branch": 2, "at": "q = (0, 0, 1/9)", "equivalent_wavevectors": 2, "frequency_cm-1": 24, "speed_km_per_s": 3.6, "lifetime_ps": 17, "percent_of_heat": 2.5}, {"branch": 2, "at": "q = (0, 1/7, 1/9)", "equivalent_wavevectors": 4, "frequency_cm-1": 38, "speed_km_per_s": 3.4, "lifetime_ps": 9.2, "percent_of_heat": 2.5}], "heat_capacity_weighted_anharmonic_linewidth_percent_of_frequency": 7.2, "cubic_forces_at_classical_thermal_displacements_percent_of_harmonic": 24, "four_phonon_percent_of_heat_carrying_phonons_scattering": 17, "tunnelling_percent_of_conductivity": 39}, "structure": {"cell": {"a": 15.112, "b": 5.925, "c": 5.697}, "sites": [["Sr", "8c", 0.1116, 0.0205, 0], ["Sc", "4a", 0, 0, 0.4937], ["Ga", "4b", 0.25, 0.5722, 0.0238], ["O", "4b", 0.25, 0.6592, 0.3447], ["O", "8c", 0.012, 0.7465, 0.2459], ["O", "8c", 0.1441, 0.0663, 0.4721]], "relaxed_in": "r²SCAN", "starting_structure": "a calculated one from the Materials Project"}, "ground_state": {"method": "r²SCAN", "program": "dft", "energy_above_hull_meV_per_atom": 0, "magnetic_order": "none"}, "notes_on_the_results": {"notes": ["The conductivity would be 14% higher without four-phonon scattering, and unchanged in the relaxation-time approximation.", "Our own correction for the longest sound waves, which phono3py's mesh samples poorly, gives 11% of the conductivity.", "Tunnelling isn't calculated again for the mean values without four-phonon scattering, with one isotope of each element and in grains, but is held at 0.73 W/(m K).", "By the fitted force constants, the lowest optical mode at Γ is 89 cm⁻¹, moving the atoms mostly along c, with 88% of its kinetic energy on Sr and 11% on O; and the lowest mode of the waves that double the cell, at the zone-boundary point q = (0, 0, 1) ≡ (1, 0, 0), is 52 cm⁻¹, moving the atoms mostly along c, with 75% of its kinetic energy on Sr, 13% on Sc and 11% on O.", "At 600 K its phonons are strongly damped. Heat then also shifts their frequencies, which is left out, and can change the value by a third or more.", "A separate calculation of its harmonic spectrum, by frozen waves, found no imaginary mode at its own wavevectors."]}, "run_times": {"this_property": ["Drawing of randomly displaced supercells: 2 s on 4 vCPUs (AMD EPYC).", "r²SCAN single point, 80 runs: from 7 s (54 atoms, 2 k-points) to 2.0 min (90 atoms, 6 k-points) on 4 vCPUs, summing to 42 min.", "r²SCAN single point, 2 runs: 16 s (90 atoms, 6 k-points) and 21 s (72 atoms, 4 k-points) on 16 vCPUs.", "r²SCAN DFPT permittivity and Born charges with their ground state (18 atoms, 32 k-points, further k-points of its own for the field's response): 38 s on 4 vCPUs (AMD EPYC 9R45).", "phono3py and FourPhonon, phonon Boltzmann transport with three-phonon scattering and randomly sampled four-phonon processes, after a fit of force constants to given forces (18 atoms, 378 three-phonon q-points): 3.9 min on 16 vCPUs (Intel Xeon).", "Together these used 4.1 vCPU-hours."]}}